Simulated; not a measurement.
{"formula": "KLiY2Te4", "space_group": "Cmcm", "property": "relaxed structure and formation energy", "method": {"name": "r²SCAN+rVV10", "program": "dft"}, "notes": ["A learned potential took the relaxation's first steps, and DFT finished it. No distortion of lower symmetry was looked for, except any that an order of spins or orbitals brings, so the crystal may be unstable against one.", "The values with spin–orbit coupling rest on a further run, with no atom moved. All the others leave it out.", "The hull is built from a list of measured and predicted phases of these elements, in the same method. Most of those were relaxed by a learned potential and then loosely by DFT, which in a few left the potential's cell as it was.", "In our tests the cohesive energies of 22 transition metals missed by 0.4 eV per atom on average, and a compound carries its elements' errors in proportion.", "A label such as Te1 counts that element's sites, in the structure's order.", "Our list of phases has no other structure of this formula, so none was compared.", "The gap in r²SCAN+rVV10 is typically 20 to 30% too narrow, by our tests.", "With spin–orbit coupling a gap in r²SCAN+rVV10 is usually too narrow, so it needn't be nearer the real one than the gap without."], "values": {"formation_energy_eV_per_atom": -1.567, "energy_above_hull_meV_per_atom": 32, "cohesive_energy_eV_per_atom": 4.22, "band_gap_eV": 1.24, "gap_is_direct": false, "least_direct_gap_eV": 1.55, "density_g_per_cm3": 4.79, "volume_Å3_per_atom": 31.82, "magnetic_order": "none", "formation_energy_with_spin_orbit_eV_per_atom": -1.559, "band_gap_with_spin_orbit_eV": 0.99, "least_direct_gap_with_spin_orbit_eV": 1.41, "dimensions_of_bonding": 3, "is_polar": false, "nearest_neighbours_Å": {"Li–Te": 2.67, "Y–Te": 3.07, "K–Te": 3.42}, "neighbours": {"K": "8 Te (2 at 3.42, 4 at 3.55 and 2 at 4.24 Å) and 3 Li (2 at 3.98 and 1 at 4.07 Å) [1 more Te at 4.77 Å]", "Li": "4 Te (2 at 2.67 and 2 at 2.69 Å) [LiTe₄ tetrahedron]", "Y": "6 Te (3 at 3.07, 1 at 3.08 and 2 at 3.13 Å) [YTe₆ octahedron, angles 85 to 95°]", "Te1": "4 Y at 3.13 Å and 2 K at 4.24 Å", "Te2": "2 Li at 2.67 Å (113° apart), 2 Y at 3.08 Å and 2 K at 3.42 Å", "Te3": "1 Li at 2.69 Å, 3 Y at 3.07 Å and 2 K at 3.55 Å"}, "shortest_distances_of_other_pairs_Å": {"Li–Y": 3.67}, "lowest_mixture_of_other_formulas": [{"formula": "KYTe2", "space_group": "R-3m", "share_of_atoms": 0.5, "formation_energy_eV_per_atom": -1.666, "structure_is_from": "the Materials Project"}, {"formula": "LiYTe2", "space_group": "R-3m", "share_of_atoms": 0.5, "formation_energy_eV_per_atom": -1.532, "structure_is_by_analogy": true}], "energy_above_that_mixture_meV_per_atom": 32}, "structure": {"cell": {"a": 4.446, "b": 14.732, "c": 15.545}, "sites": [["K", "4c", 0, 0.1146, 0.25], ["Li", "4c", 0, 0.8386, 0.25], ["Y", "8f", 0, 0.3662, 0.0641], ["Te", "4a", 0, 0, 0], ["Te", "4c", 0, 0.4385, 0.25], ["Te", "8f", 0, 0.269, 0.6104]], "relaxed_in": "r²SCAN+rVV10", "before_relaxation": {"source": "a calculated one from the Alexandria database", "space_group": "Cmcm", "cell": {"a": 4.472, "b": 14.935, "c": 15.703}, "sites": [["K", "4c", 0, 0.1139, 0.25], ["Li", "4c", 0, 0.8369, 0.25], ["Y", "8f", 0, 0.3666, 0.0642], ["Te", "4a", 0, 0, 0], ["Te", "4c", 0, 0.4366, 0.25], ["Te", "8f", 0, 0.2677, 0.609]]}}, "notes_on_the_results": {"notes": ["Through its 4 Te, Li shares edges with 4 Y, and corners with 2 Li (Li–Te–Li 113°) and 2 Y. Through its 6 Te, Y shares edges with 2 Li and 5 Y, and corners with 1 Li and 3 Y (Y–Te–Y 140 to 180°). That count leaves out K.", "The formation energy is relative to bcc K, bcc Li, hcp Y (ferromagnetic in r²SCAN+rVV10, unlike the real metal; the moments lower that metal by about 40 meV per Y atom) and trigonal Te.", "No moments survive from a start with parallel spins.", "The band gap is indirect, from Γ to the zone-boundary point k = (0, 1, 0). The least direct gap lies at a point near k = (0, 1, 0.33). Here k is in the reciprocal axes of the conventional cell."], "on_the_method": {"known_error": "On compounds with a large volume per atom in our tests, it missed measured formation enthalpies by 0.06 eV per atom and volumes by 1.7% on average. Its competing phases and elements may have used any of our builds. Put on one zero, their energies agreed within 0.13 meV per atom in nine of ten, but about one magnetic run in fifty ended in another state."}}, "run_times": {"relaxation_and_ground_state": ["The learned potential PET-MAD, first guess at the structure, which DFT may not use (16 atoms): 16 s on 4 vCPUs (Intel Xeon).", "r²SCAN+rVV10 single point, 2 runs (16 atoms): 15 s (12 k-points) and 40 s (24 k-points, spin-polarised) on 4 vCPUs (Intel Xeon).", "r²SCAN+rVV10 single point (16 atoms, 80 k-points): 10 s on 16 vCPUs (Intel Xeon).", "r²SCAN+rVV10 relaxation (16 atoms, 24 k-points, 5 steps): 8 s on 16 vCPUs (AMD EPYC).", "r²SCAN+rVV10 single point with band energies, 3 runs (16 atoms, 24 k-points): from 6 s (bands at 22 k-points) to 21 s (bands at 44 k-points) on 16 vCPUs, summing to 37 s.", "r²SCAN+rVV10+SOC single point with band energies, 2 runs (16 atoms, 12 k-points): 16 s (bands at 10 k-points) and 31 s (with a search for the band edges over many further k-points) on 16 vCPUs (Intel Xeon).", "Together these used 32 vCPU-minutes."]}}